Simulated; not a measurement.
{"formula": "In2Ga6Sn", "space_group": "P-3m1", "property": "electric field gradients and quadrupole couplings", "method": {"name": "r²SCAN", "program": "dft", "known_error": "In our tests on 74 crystals, 83 quadrupole couplings of various elements lay typically 10% from the measured ones, and within 25% four times in five, though small ones can be far off."}, "notes": ["The gradients are for atoms at rest. Vzz is the tensor's principal value of largest size. A coupling is the size of eQVzz/h, for the isotope's tabulated quadrupole moment Q (Stone, IAEA, INDC(NDS)-0833, 2021).", "Spin–orbit coupling is left out, which can move the gradients at and beside In and Sn. In our tests it moved some heavy elements' by next to nothing, and Bi's in Bi₂Se₃ by over half.", "The remaining notes are on the crystal's structure and ground state.", "r²SCAN puts grey tin, the reference for Sn, about 0.1 eV per atom too far below white tin, the metal (against the real difference in Mehl et al., arXiv:2010.07168). So a metal's formation energy can be about 0.1 eV too high for each Sn atom, as our fit to measured intermetallics also finds, with a wide scatter. That changes its energy above the hull only where elemental Sn is a competing phase."], "caution": "Some of these results are doubtful; see the notes after them.", "structure": {"cell": {"a": 6.097, "c": 6.012}, "sites": [["In", "2d", "1/3", "2/3", 0.1386], ["Ga", "6i", 0.1856, 0.8144, 0.6529], ["Sn", "1a", 0, 0, 0]], "relaxed_in": "r²SCAN", "starting_structure": "a calculated one from the Alexandria database"}, "values": {"sites": {"In": {"Vzz_1e21_V_per_m2": 0.56, "asymmetry": 0.0, "isotope": "115In", "quadrupole_coupling_size_MHz": 10.5, "highest_NQR_line_MHz": 1.76}, "Ga": {"Vzz_1e21_V_per_m2": -1.36, "asymmetry": 0.24, "Vzz_axis": "at 41° to its shortest bond (to Ga)", "isotope": "69Ga", "quadrupole_coupling_size_MHz": 5.62, "highest_NQR_line_MHz": 2.84}, "Sn": {"Vzz_1e21_V_per_m2": -7.55, "asymmetry": 0.0}}}, "ground_state": {"method": "r²SCAN", "program": "dft", "energy_above_hull_meV_per_atom": 110, "magnetic_order": "none"}, "notes_on_the_results": {"notes": ["By Löwdin's projections, Ga's p orbital along the axis of Vzz holds 0.66 electrons, and the two across it 0.63 each on average. These counts move charge from anions to cations, so they compare only between sites with like neighbours, and to about 0.03 electron. In our tests an imbalance of under 0.2 electron followed the gradient poorly.", "At In and Sn, a coarser mesh of k-points may change the gradient by up to a quarter, or by 0.04 × 10²¹ V/m² where it is small."]}, "run_times": {"this_property": ["r²SCAN single point with electric field gradients, 2 runs (9 atoms): 9 s (1,188 k-points) and 17 s (2,250 k-points) on 16 vCPUs (AMD EPYC).", "r²SCAN single point (9 atoms, 576 k-points): 21 s on 4 vCPUs (AMD EPYC).", "Together these used 8.3 vCPU-minutes."]}}